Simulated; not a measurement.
{"formula": "Mg10Ir19B16", "space_group": "I-43m", "property": "surface energy and work function", "of": {"face": "(1 1 0)", "terminations": ["Mg4Ir3B4, with 2 Ir at 1.36 Å beneath it as cut", "2 Ir, with B at 0.30 Å, Ir2B2 at 0.50 Å and MgIr2B at 1.07 Å beneath it as cut"]}, "method": {"name": "r²SCAN on a slab", "program": "dft", "known_error": "In our r²SCAN tests, work functions were 0.2 eV too low on average and up to 0.7 (37 faces of 16 crystals), and five elements' mean surface energies within 21% of measurement; compounds' are untested."}, "notes": ["The surface stress is rough: in our test on one face of a metal, it went from 0.8 to 1.9 N/m with the mesh and the thickness.", "The slab's two sides differ, so its energy and stress are their means, and any pair of numbers is in the order of the terminations.", "The slab is bare and stoichiometric. A learned potential (PET-OMat) chose its cut and starting positions, from which r²SCAN relaxed it, with its middle held. A reconstruction may have been missed, and no other thickness was tried.", "The values leave out spin–orbit coupling."], "structure": {"cell": {"a": 10.568}, "sites": [["Mg", "8c", 0.1676, 0.1676, 0.1676], ["Mg", "12e", 0.3459, 0, 0], ["Ir", "2a", 0, 0, 0], ["Ir", "12d", 0.25, 0.5, 0], ["Ir", "24g", 0.2481, 0.2481, 0.4304], ["B", "8c", 0.3886, 0.3886, 0.3886], ["B", "24g", 0.1634, 0.1634, 0.5879]], "relaxed_in": "r²SCAN", "starting_structure": "a calculated one from the Materials Project", "slab": {"atoms": 90, "thickness_A": 14.9, "surface_cell": {"a": 9.15, "b": 9.15, "gamma": 109.5}}}, "values": {"mean_surface_energy_J_per_m2": 1.95, "work_function_eV": [4.06, 4.48], "mean_tensile_surface_stress_averaged_over_directions_N_per_m": 1.4, "outer_atoms_move_out_from_slab_middle_A": [{"Mg": {"least": -0.13, "greatest": 0.04}, "Ir": {"least": -0.16, "greatest": 0.01}, "B": -0.22}, {"Ir": -0.11}]}, "ground_state": {"method": "r²SCAN", "program": "dft", "energy_above_hull_meV_per_atom": 0, "magnetic_order": "none"}, "notes_on_the_results": {"notes": ["The cut breaks 19.0 Mg–Ir (2.81 to 3.10 Å), 11.4 Ir–B (2.04 to 2.17 Å), 7.6 Ir–Ir (2.72 to 2.73 Å), 3.8 Mg–B (2.54 to 2.66 Å) and 3.8 Mg–Mg (3.13 Å) bonds per nm², besides 8.9 Mg–B (2.99 to 3.07 Å) contacts, for the two new faces together."]}, "run_times": {"this_property": ["The learned potential PET-OMat, first guess at the structure, which DFT may not use (45 atoms): 9 s on 4 vCPUs (Intel Xeon).", "The learned potential PET-OMat, screening and relaxations of candidate slabs, 4 runs: from 2.1 min (at most 112 atoms, 1 face) to 6.5 min (at most 191 atoms, 4 faces) on 16 vCPUs (AMD EPYC), summing to 14 min.", "r²SCAN relaxation in a fixed cell, 4 runs (cell with vacuum): from 2.2 min (90 atoms, 16 k-points, 7 steps) to 4.1 min (135 atoms, 12 k-points, 8 steps) on 16 vCPUs (AMD EPYC), summing to 11 min.", "r²SCAN single point, 7 runs: from 96 s (45 atoms, 384 k-points) to 4.2 min (45 atoms, 468 k-points) on 16 vCPUs, summing to 19 min.", "Together these used 12 vCPU-hours.", "These runs were for 4 cuts of its faces together."]}}